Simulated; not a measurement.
{"material": "amorphous SiO₂/largely crystalline HfO₂ with an oxide layer of 75% Mg and 25% La", "family": "dipole layers between amorphous silica and largely crystalline hafnia", "design": {"dopant": "La", "codopant": "Mg", "share": 75}, "added_cations_1e14_per_cm2": {"La": 1.81, "Mg": 5.44}, "method": "Learned potentials made this structure. NEP89 quenched the two films, and PET-MAD relaxed them, and then, with every mass set to 25 u, melted the middle of the stack at 5000 K, held it at 3200 K for 4.5 ps, cooled it to 1400 K in 9 ps and then to 100 K, and relaxed it. r²SCAN at 500 eV (PAW, Γ point, dipole correction) then relaxed it for up to 12 steps, towards 0.12 eV/Å. Atoms tagged 0 stayed where the potentials put them, and those tagged 2 moved as one body. The undoped stacks' and crystalline oxides' values were calculated beforehand in the DFT code, with the same PAW files. A threshold shift is the vacuum step of a blank, which is the same stack with a layer of HfO₂, less this stack's.", "check_against_measurements": "This method missed its check: for six elements, differences between mean shifts were 0.32 V off, where 0.25 was allowed and predicting no change gives 0.44. That supports a large change's direction, and not its size. The other quantities are unchecked.", "limits": "There is no silicon channel, gate metal or fixed charge, and the layer was put at the interface by hand. The potentials have no explicit long-range electrostatics. PET-MAD's energies favour large dipoles more than r²SCAN's do, so it probably exaggerates differences between layers. The slab's free faces can set its gap. The melt's height is fixed by an assumed volume for each oxide, which the added thickness mostly repeats.", "note": "This is one small glass. Its step scatters from glass to glass by 0.6 to 1.2 V, depending on the layer, so only the mean of many is a prediction. A state's shares are as the DFT code divides it among the atoms, and another division would give other shares.", "zero_of_the_shifts": "The blank only adds HfO₂ to HfO₂, which should shift nothing, yet its vacuum step lies 0.26 ± 0.05 V from that of the stack with no layer, for an unknown cause. So the zero of these shifts is unsure by about that much, and those from the blank were mostly more negative than the measured ones.", "threshold_shift_of_all_cells_V": {"mean": -0.414, "standard_error": 0.083, "cells": 127, "mean_from_the_stack_with_no_layer": -0.152}, "r2SCAN": {"vacuum_step_hafnia_less_silica_eV": -2.256, "slab_gap_eV": 3.19, "highest_filled_state_shares": {"O": 0.95, "Si": 0.04, "Hf": 0.0, "Mg": 0.02, "La": 0.0}, "lowest_empty_state_shares": {"O": 0.4, "Si": 0.0, "Hf": 0.6, "Mg": 0.0, "La": 0.0}, "threshold_shift_V": 0.554, "largest_force_left_eV_per_angstrom": 0.102, "dopants": {"La": {"effective_coordination_number": 5.72, "oxygen_bond_angstrom": 2.477, "share_of_its_oxygens_on_Si": 0.77, "share_of_its_oxygens_on_Hf": 0.54}, "Mg": {"effective_coordination_number": 3.8, "oxygen_bond_angstrom": 1.963, "share_of_its_oxygens_on_Si": 0.68, "share_of_its_oxygens_on_Hf": 0.5}}, "Si_O_Si_bridges": 39, "oxygens_on_one_Si": 18, "O_O_bonds": 0}, "structure_from_the_learned_potentials": {"cell_angstrom": [10.5, 10.5, 28.0], "elements": "O O O O O Si Si Si Si O Si Si O O O O O O O O Si Si O O Si Si O O O O Si O O Si Si O O Si O O Si Si Si Si O Si O O O O O O Si Si O O O Si O O O O O Si O O O O O Si O O Hf O Hf Hf Hf Hf O O O O O O O O O O O Hf O O O O O O O O O O O O O O Hf Hf Hf O O O O O Hf Hf Hf O O O O O Hf Hf Hf Hf Hf Hf O Hf O Hf Hf O O O O O Hf Hf O O Hf O O O O Mg O Mg O Mg Mg La La O Mg O Mg O O O O", "tags": "01101001111001001110010101100011110000111111101110000111000000000011100122111121112121122122212112121221121221212121121212212222112211112122211211111111111111111", "positions_angstrom": [[1.5, 6.109, 8.397], [0.312, 4.625, 13.57], [1.308, 4.965, 17.542], [9.453, 1.032, 5.07], [3.55, 6.644, 14.363], [4.208, 8.184, 6.075], [9.647, 2.476, 5.865], [2.792, 5.71, 15.448], [1.156, 9.139, 12.37], [4.2, 9.6, 10.599], [7.959, 4.791, 9.281], [3.072, 6.487, 8.263], [7.533, 4.379, 7.766], [1.391, 6.632, 15.624], [8.498, 3.562, 5.451], [2.8, 2.696, 7.389], [2.368, 1.61, 9.694], [3.745, 5.667, 16.808], [8.266, 8.752, 11.338], [9.347, 2.106, 7.428], [7.524, 4.675, 6.18], [1.473, 3.567, 13.804], [7.769, 8.031, 7.508], [5.035, 3.211, 10.896], [6.704, 9.218, 7.538], [10.45, 6.571, 8.694], [8.798, 6.665, 14.561], [3.265, 4.152, 5.305], [8.193, 6.123, 5.795], [9.105, 8.671, 5.268], [6.618, 3.091, 13.707], [5.418, 2.136, 14.27], [9.128, 0.035, 9.499], [6.473, 2.558, 10.845], [9.963, 10.041, 5.581], [0.976, 9.902, 5.062], [5.645, 8.907, 6.353], [2.952, 1.328, 8.254], [6.278, 0.956, 10.389], [4.436, 0.54, 16.105], [9.521, 9.2, 10.366], [3.837, 8.057, 11.032], [0.549, 0.662, 14.395], [5.312, 0.565, 14.699], [0.229, 8.212, 13.322], [2.338, 2.895, 5.832], [7.148, 2.432, 12.355], [3.53, 7.002, 9.797], [7.167, 5.991, 9.922], [3.351, 7.867, 7.428], [0.69, 3.065, 5.7], [9.98, 10.101, 7.203], [4.397, 5.188, 5.943], [5.219, 10.468, 9.681], [6.064, 9.144, 9.059], [2.476, 4.202, 15.002], [5.934, 4.643, 5.74], [2.359, 10.478, 5.677], [3.961, 5.355, 7.511], [3.424, 9.337, 5.255], [2.252, 0.192, 7.309], [2.692, 1.472, 5.082], [4.458, 0.77, 8.517], [8.807, 7.499, 6.402], [10.143, 7.243, 7.265], [4.354, 6.725, 5.328], [10.142, 7.827, 9.702], [9.569, 5.275, 9.124], [7.659, 3.354, 10.038], [9.003, 0.622, 7.985], [7.481, 0.161, 7.555], [2.5, 8.292, 11.979], [4.014, 5.02, 22.509], [5.164, 3.269, 22.934], [8.329, 8.466, 18.797], [7.692, 5.239, 15.354], [0.483, 6.914, 17.528], [0.404, 10.288, 17.627], [10.414, 3.279, 22.938], [1.661, 10.278, 19.289], [6.223, 6.7, 15.388], [1.621, 3.282, 19.323], [2.722, 3.277, 22.885], [9.217, 4.764, 16.895], [5.485, 5.02, 21.12], [9.416, 3.259, 19.049], [6.909, 3.272, 19.298], [5.484, 8.522, 21.118], [10.411, 10.278, 22.933], [5.756, 10.19, 17.453], [7.969, 10.276, 22.884], [8.011, 8.526, 20.926], [5.486, 1.523, 21.115], [9.516, 1.49, 17.115], [2.72, 10.274, 22.881], [9.383, 10.279, 19.036], [1.545, 1.618, 17.451], [2.764, 1.529, 20.926], [1.568, 10.454, 13.283], [2.762, 8.527, 20.921], [9.73, 8.556, 17.199], [5.162, 10.272, 22.931], [5.159, 6.77, 22.933], [6.646, 4.933, 17.228], [5.61, 6.83, 17.376], [1.35, 10.278, 21.408], [2.928, 1.595, 18.865], [8.013, 5.024, 20.928], [10.41, 6.775, 22.934], [1.66, 6.843, 19.231], [7.968, 6.779, 22.884], [6.948, 8.514, 17.329], [6.603, 3.273, 21.408], [8.201, 1.498, 18.841], [1.353, 3.279, 21.41], [4.417, 8.507, 17.101], [6.889, 6.719, 19.161], [8.014, 1.528, 20.927], [6.872, 10.271, 19.256], [7.972, 3.276, 22.885], [2.942, 5.037, 18.755], [4.012, 8.522, 22.506], [9.263, 8.525, 22.512], [8.149, 4.97, 18.758], [6.599, 6.772, 21.409], [9.266, 5.025, 22.512], [2.718, 6.777, 22.877], [4.018, 1.522, 22.509], [7.774, 3.144, 14.892], [0.246, 3.237, 17.6], [6.601, 10.274, 21.408], [0.234, 8.527, 21.122], [4.032, 3.262, 18.421], [6.814, 1.518, 17.316], [1.772, 8.582, 17.401], [0.808, 2.237, 14.607], [9.266, 1.528, 22.513], [3.149, 8.532, 18.848], [0.236, 1.531, 21.122], [2.763, 5.022, 20.924], [1.348, 6.776, 21.405], [4.198, 6.735, 18.999], [1.023, 10.279, 15.671], [0.234, 5.026, 21.12], [6.811, 10.482, 15.145], [5.799, 3.18, 17.672], [6.314, 4.692, 13.727], [6.737, 7.683, 10.523], [9.413, 6.65, 18.858], [0.156, 6.405, 14.038], [3.198, 2.681, 11.018], [8.333, 8.847, 13.837], [3.003, 8.979, 15.069], [9.451, 0.365, 14.245], [5.234, 6.317, 13.508], [5.143, 7.464, 11.834], [8.233, 1.365, 15.579], [4.611, 9.98, 13.768], [2.326, 3.096, 12.583], [0.285, 9.765, 11.2], [4.184, 10.437, 18.782]]}, "structure_after_r2SCAN": {"cell_angstrom": [10.5, 10.5, 28.0], "elements": "O O O O O Si Si Si Si O Si Si O O O O O O O O Si Si O O Si Si O O O O Si O O Si Si O O Si O O Si Si Si Si O Si O O O O O O Si Si O O O Si O O O O O Si O O O O O Si O O Hf O Hf Hf Hf Hf O O O O O O O O O O O Hf O O O O O O O O O O O O O O Hf Hf Hf O O O O O Hf Hf Hf O O O O O Hf Hf Hf Hf Hf Hf O Hf O Hf Hf O O O O O Hf Hf O O Hf O O O O Mg O Mg O Mg Mg La La O Mg O Mg O O O O", "tags": "01101001111001001110010101100011110000111111101110000111000000000011100122111121112121122122212112121221121221212121121212212222112211112122211211111111111111111", "positions_angstrom": [[1.5, 6.109, 8.397], [0.462, 4.642, 13.549], [1.616, 5.026, 17.481], [9.453, 1.032, 5.07], [3.765, 6.596, 14.226], [4.208, 8.184, 6.075], [9.647, 2.476, 5.865], [3.022, 5.711, 15.352], [1.283, 9.168, 12.284], [4.198, 9.594, 10.574], [8.01, 4.737, 9.276], [3.072, 6.487, 8.263], [7.533, 4.379, 7.766], [1.644, 6.671, 15.516], [8.498, 3.562, 5.451], [2.8, 2.696, 7.389], [2.384, 1.616, 9.697], [4.009, 5.716, 16.683], [8.35, 8.76, 11.338], [9.347, 2.106, 7.428], [7.524, 4.675, 6.18], [1.631, 3.59, 13.765], [7.769, 8.031, 7.508], [5.139, 3.171, 10.884], [6.704, 9.218, 7.538], [10.449, 6.543, 8.677], [9.043, 6.693, 14.477], [3.265, 4.152, 5.305], [8.193, 6.123, 5.795], [9.105, 8.671, 5.268], [6.834, 3.108, 13.617], [5.604, 2.248, 14.263], [9.148, 0.03, 9.498], [6.56, 2.493, 10.805], [9.963, 10.041, 5.581], [0.976, 9.902, 5.062], [5.645, 8.907, 6.353], [2.952, 1.328, 8.254], [6.323, 0.896, 10.369], [4.67, 0.638, 16.103], [9.588, 9.191, 10.332], [3.917, 8.037, 10.998], [0.741, 0.679, 14.303], [5.477, 0.675, 14.668], [0.355, 8.279, 13.266], [2.338, 2.895, 5.832], [7.29, 2.351, 12.291], [3.559, 6.978, 9.791], [7.253, 5.92, 9.998], [3.351, 7.867, 7.428], [0.69, 3.065, 5.7], [9.98, 10.101, 7.203], [4.397, 5.188, 5.943], [5.226, 10.453, 9.664], [6.065, 9.121, 9.05], [2.618, 4.197, 14.996], [5.934, 4.643, 5.74], [2.359, 10.478, 5.677], [3.961, 5.355, 7.511], [3.424, 9.337, 5.255], [2.252, 0.192, 7.309], [2.692, 1.472, 5.082], [4.458, 0.77, 8.517], [8.807, 7.499, 6.402], [10.143, 7.243, 7.265], [4.354, 6.725, 5.328], [10.121, 7.78, 9.695], [9.607, 5.221, 9.088], [7.739, 3.272, 9.98], [9.003, 0.622, 7.985], [7.481, 0.161, 7.555], [2.616, 8.26, 12.002], [4.436, 5.062, 22.382], [5.586, 3.311, 22.807], [8.677, 8.512, 18.667], [7.97, 5.242, 15.216], [0.842, 6.976, 17.442], [0.759, 10.336, 17.525], [10.835, 3.32, 22.811], [2.052, 10.32, 19.166], [6.484, 6.716, 15.23], [2.02, 3.308, 19.195], [3.143, 3.318, 22.758], [9.523, 4.752, 16.755], [5.906, 5.062, 20.993], [9.812, 3.297, 18.92], [7.298, 3.318, 19.169], [5.905, 8.564, 20.991], [10.832, 10.32, 22.806], [6.102, 10.232, 17.321], [8.39, 10.318, 22.756], [8.432, 8.568, 20.799], [5.906, 1.565, 20.988], [9.848, 1.513, 16.998], [3.141, 10.315, 22.754], [9.765, 10.329, 18.945], [1.896, 1.65, 17.331], [3.185, 1.57, 20.798], [1.713, 10.506, 13.141], [3.183, 8.569, 20.794], [10.078, 8.605, 17.119], [5.583, 10.314, 22.803], [5.58, 6.812, 22.806], [6.974, 4.995, 17.106], [5.95, 6.885, 17.236], [1.771, 10.32, 21.28], [3.311, 1.635, 18.715], [8.434, 5.066, 20.801], [10.831, 6.817, 22.807], [2.053, 6.908, 19.118], [8.389, 6.821, 22.757], [7.297, 8.544, 17.186], [7.024, 3.314, 21.281], [8.584, 1.539, 18.716], [1.774, 3.321, 21.283], [4.76, 8.555, 16.957], [7.274, 6.769, 19.04], [8.435, 1.57, 20.8], [7.26, 10.29, 19.117], [8.393, 3.318, 22.758], [3.301, 5.069, 18.628], [4.433, 8.563, 22.379], [9.684, 8.567, 22.384], [8.524, 5.013, 18.62], [7.02, 6.814, 21.282], [9.687, 5.067, 22.385], [3.139, 6.819, 22.75], [4.439, 1.564, 22.382], [8.015, 3.149, 14.774], [0.597, 3.273, 17.437], [7.022, 10.316, 21.281], [0.655, 8.569, 20.994], [4.412, 3.313, 18.3], [7.167, 1.559, 17.216], [2.13, 8.638, 17.273], [0.964, 2.258, 14.552], [9.687, 1.569, 22.386], [3.525, 8.581, 18.713], [0.657, 1.573, 20.995], [3.184, 5.064, 20.796], [1.769, 6.818, 21.278], [4.58, 6.766, 18.857], [1.29, 10.306, 15.552], [0.655, 5.068, 20.992], [6.97, 10.541, 15.1], [6.172, 3.229, 17.555], [6.598, 4.716, 13.579], [6.845, 7.666, 10.463], [9.781, 6.68, 18.74], [0.388, 6.453, 13.929], [3.29, 2.683, 10.965], [8.482, 8.846, 13.772], [3.227, 8.973, 14.92], [9.647, 0.363, 14.191], [5.448, 6.286, 13.382], [5.259, 7.479, 11.757], [8.492, 1.397, 15.492], [4.764, 10.12, 13.712], [2.508, 3.15, 12.559], [0.417, 9.729, 11.08], [4.573, 10.465, 18.697]]}, "run_times": ["melt and quench of 2 cells with the learned potential PET-MAD, 64 runs (161 atoms): 1,964 to 5,217 s each on 4 vCPUs (AMD EPYC, Intel Xeon).", "r²SCAN relaxation, 127 runs (161 atoms): 102 to 968 s each on 16 vCPUs (AMD EPYC, Intel Xeon).", "HSE06 single point, 4 runs (161 atoms): 380 to 702 s each on 16 vCPUs (AMD EPYC, Intel Xeon)."]}